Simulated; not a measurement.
{"formula": "Sr3YCrO6", "space_group": "R-3c", "property": "orbital make-up of the electronic states", "method": {"name": "r²SCAN+U (U = 1 eV on Cr), with Löwdin's projections of the states", "program": "our DFT code", "known_error": "In our tests on eleven compounds of Cr to Ni, VASP's U, which acts on other orbitals than our DFT code's, gave the d states 1 to 9 points more of the valence edge, in one made the lowest empty state another band's, and moved the d states' centre up by up to 0.4 eV and the anion's p down by up to 0.6 in the five where those were compared, while another choice of orbitals often changes a share by 10 to 60% of itself."}, "notes": ["Our DFT code projects the states on free atoms' orbitals, made orthogonal by Löwdin's method, and our own script averages over energy, so counts and shares are approximate.", "A shell's centre is the mean energy of the middle 80% of its filled states, over all its element's atoms, and its marks are the means around their 10% and 90% points. Its count includes its share of the bonds, so a formally empty shell has one too.", "What a shell has below the lowest energy that is counted, as in the 2s bands of N, O and F, is left out, so its count can be short.", "Energies are from the valence-band top, and states are counted down to −12 eV. A shell may have gaps between its marks, so its centre is a mean and needn't be a level. Weight in a distant band can pull a mark far out, and the centre too.", "The U lowers the filled states of the shell that it acts on and raises the empty ones, so these figures depend on its size.", "The shares of the highest filled and the lowest empty state are means over any states that are degenerate with them. Those within 0.3 eV can differ, since a flatter band nearby can outweigh that state.", "The rest of the states lies in shells that aren't named, such as most elements' outer s, or in no orbital, as between the atoms. Most metals' empty p shells aren't projected on, so their neighbours' counts and shares take in part of that weight.", "The empty d shell of Sr is projected on for the shares, and not for the counts.", "The d shells of Sr and Y are wide enough to take in part of the neighbours' states, so their weight in the filled states can be too high.", "The remaining notes are on the crystal's structure and ground state.", "In our tests on oxides, the gap in r²SCAN with a U missed measured ones by 0.5 eV on average, and was about as often too wide as too narrow.", "r²SCAN+U can choose the wrong magnetic order, or give one to a crystal that really has none."], "values": {"filled_shells": {"Y 4d": {"electrons_per_atom": 1.3, "centre_eV": -2.88, "lower_mark_eV": -4.1, "upper_mark_eV": -1.5}, "Cr 3d": {"electrons_per_atom": 4.1, "centre_eV": -1.96, "lower_mark_eV": -4.0, "upper_mark_eV": -0.1}, "O 2p": {"electrons_per_atom": 5.2, "centre_eV": -2.34, "lower_mark_eV": -3.7, "upper_mark_eV": -1.1}}, "shares_within_0.3_eV_of_the_valence_band_top_percent": {"Cr 3d": 57, "O 2p": 35, "Sr 4d": 3, "Y 4d": 1, "the rest": 3}, "shares_within_0.3_eV_of_the_conduction_band_bottom_percent": {"Cr 3d": 36, "Sr 4d": 27, "Y 4d": 21, "O 2p": 9, "the rest": 7}, "shares_of_the_highest_filled_state_percent": {"Cr 3d": 57, "O 2p": 37, "Sr 4d": 2, "Y 4d": 1, "the rest": 3}, "shares_of_the_lowest_empty_state_percent": {"Sr 4d": 32, "Cr 3d": 31, "Y 4d": 24, "O 2p": 7, "the rest": 5}}, "structure": {"cell": {"a": 9.762, "c": 11.304}, "sites": [["Sr", "18e", 0.3664, 0, 0.25], ["Y", "6a", 0, 0, 0.25], ["Cr", "6b", 0, 0, 0], ["O", "36f", 0.021, 0.1746, 0.3906]], "relaxed_in": "r²SCAN+U (U = 1 eV on Cr)", "starting_structure": "a guess, made by putting other elements into a known structure and scaling its cell"}, "ground_state": {"method": "r²SCAN+U", "program": "our DFT code", "energy_above_hull_meV_per_atom": 0, "magnetic_order": "antiferromagnetic"}, "run_times": {"this_property": ["Our DFT code, r²SCAN+U single point with density of states, 2 runs (22 atoms, 4×4×4 k-mesh, 8×8×8 k-mesh for the density of states, spin-polarised): 46 to 66 s each on 16 vCPUs (AMD EPYC).", "Of these, the runs added for the analysis of the shells (methods run: r²SCAN+U) used 12 vCPU-minutes.", "Of these, the runs added for the analysis of the band edges (methods run: r²SCAN+U) used 18 vCPU-minutes.", "A calculation may also rest on runs that weren't added for it."]}}